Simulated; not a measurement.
{"molecule": "hfac", "what": "The cross section and rate for the ionisation of the neutral radical of the hexafluoroacetylacetonato ligand by electrons, with its polarisability, in the gas", "formula": "C5HF6O2", "smiles": "[O]C(=CC(=O)C(F)(F)F)C(F)(F)F", "about": "Each species is calculated as one molecule in vacuum, in its lowest form found. Molecules are chosen to fill series, and some have never been made.", "method": {"structure": "The lowest form found of the neutral, a doublet, from starts that the learned potential OrbMol-v2 proposed. It was relaxed in ωB97X-D3(BJ), in PySCF.", "cross_section": "The binary-encounter-Bethe (BEB) model of Kim and Rudd (Phys. Rev. A 50, 3954), a formula with no fitted constant, on the binding and kinetic energies of Hartree–Fock orbitals from PySCF 2.15.1. Those are in def2-TZVP. The level with the largest share (73%) of the orbital that ωB97X-D3(BJ)'s ion lacks is moved to ωB97M-V's vertical ionisation energy, as is any that lies above that, and the others keep Hartree–Fock's energies, which are often too deep. The rates depend strongly on those levels, so they're rougher than the peak. It's the total over all the ions that a collision gives, but leaves out excitation followed by autoionisation. Orbitals of like energies are listed together.", "on_G₀W₀'s_levels": "The same sum, on ωB97X-D3(BJ)'s orbitals in that basis, with their binding energies from PySCF's G₀W₀ (density-fitted, by analytic continuation), and with no level moved. Each estimates a band of the photoelectron spectrum, without spin–orbit coupling, though beyond about 20 eV a real band often breaks up into satellites. Levels that DFT puts deeper than 40 eV only keep DFT's energies, and are marked so. A level's make-up is Löwdin's, in the free atoms' orbitals. Each spin has levels of its own, which only roughly stand for the ion's multiplets.", "dipole_and_polarisability": "ωB97M-V without its VV10 term, in PySCF, with all electrons in x2c-TZVPPall and diffuse functions. The polarisability is the electronic part alone, from the dipole in small static fields."}, "checks_against_measurements": ["On 13 measured peak cross sections of main-group molecules (etchants, CO2 and halides of Si, Ga, Ge and Sn), BEB on Hartree–Fock's levels is off by a mean of 1.54 Å² (20.6%), and it misses the limits that were set beforehand (20% in values, 50% in their differences, and 85% of those with the right sign). Its mean signed error is -9.8%, and its largest is 3.71 Å². Its differences between related molecules are 38% off, and 10 of the 11 that are clearly not zero have the right sign. On those 13, BEB on G₀W₀'s levels is off by 22.7%, and misses the limits too. On 7 more (alcohols, oxides of nitrogen and C2H2), which are too few to judge, the two are off by 12.5% and 20.6%, or 16.1% and 19.5% with a rough value for SiMe4.", "The rates, and the cross sections away from the peak, aren't checked.", "On 240 measured photoelectron bands up to 20 eV, of 50 small closed-shell molecules with no metal (matched in order), G₀W₀ is off by a mean of 0.24 eV (1.6%) and at most 1.0 eV, which passes the limit of 3% that was set beforehand. On 58 measured first bands of closed shells, many with heavy atoms, G₀W₀ is off by a mean of 0.15 eV (1.3%) and at most 0.5 eV, which passes the limit of 3% that was set beforehand. Radicals' aren't checked.", "On 16 measured polarisabilities (of hydrides, halides, three metallocenes and OsO4), ωB97M-V is off by a mean of 0.31 Å³ (3.6%), which passes the limit of 6% that was set beforehand, as do its trends. It had no case like this one, so this counts as unchecked."], "vertical_ionisation_energy_eV": {"ωB97M-V": 11.29, "PBE0-D3(BJ)": 10.88, "r²SCAN-D4": 10.37, "B2GP-PLYP-D3(BJ)": 11.45}, "Hartree–Fock_orbitals_[binding_eV,kinetic_eV,electrons]": [[13.2, 40.3, 1], [13.2, 66.9, 1, "moved to the ionisation energy"], [13.9, 67.1, 2], [14.6, 67.5, 1], [14.7, 42.2, 1], [15.6, 40.7, 1], [17.2, 61.7, 2], [17.9, 73.5, 3], [18.4, 81.1, 3], [18.5, 91.1, 4], [18.8, 86.9, 5], [19.1, 64.7, 2], [19.2, 77.5, 3], [20.1, 81.9, 8], [20.5, 66.7, 1], [21.0, 67.2, 1], [22.4, 59.5, 2], [23.1, 74.8, 8], [24.1, 60.8, 2], [25.1, 66.6, 2], [27.4, 68.5, 2], [28.5, 65.1, 2], [29.8, 52.5, 1], [30.9, 46.7, 1], [39.3, 70.5, 2], [40.8, 75.6, 2], [45.2, 105.0, 8], [47.8, 91.1, 4], [311.3, 436.1, 10], [561.6, 794.4, 4], [717.4, 1013.4, 12]], "BEB_cross_section_Å²": {"12 eV": 0.0212, "15 eV": 0.225, "20 eV": 1.28, "30 eV": 5.4, "50 eV": 10.7, "70 eV": 13.1, "100 eV": 14.3, "200 eV": 13.3, "500 eV": 8.86, "1000 eV": 5.66}, "its_peak": {"eV": 116, "Å²": 14.4}, "BEB_rate_coefficient_for_Maxwellian_electrons_m³_per_s": {"kT = 2 eV": {"value": 3.9e-17, "with_the_methods'_highest_and_lowest_ionisation_energies": [3.8e-17, 5.2e-17]}, "kT = 3 eV": {"value": 5.4e-16, "with_the_methods'_highest_and_lowest_ionisation_energies": [5.3e-16, 6.2e-16]}, "kT = 5 eV": {"value": 6.1e-15, "with_the_methods'_highest_and_lowest_ionisation_energies": [6e-15, 6.4e-15]}, "kT = 10 eV": {"value": 5.2e-14, "with_the_methods'_highest_and_lowest_ionisation_energies": [5.2e-14, 5.3e-14]}}, "on_G₀W₀'s_levels": {"G₀W₀_levels_[binding_eV,kinetic_eV,electrons,make-up]": [[11.6, 48.8, 1, "58% C 2p, 38% O 2p"], [11.6, 69.1, 2, "68% O 2p"], [12.1, 69.9, 1, "69% O 2p"], [12.4, 70.5, 1, "68% O 2p"], [14.7, 56.2, 1, "49% O 2p, 34% C 2p"], [15.4, 75.6, 3, "56% F 2p"], [15.6, 82.4, 2, "69% F 2p"], [15.7, 95.6, 1, "97% F 2p"], [15.8, 78.5, 3, "60% F 2p, 24% O 2p"], [16.2, 91.4, 4, "91% F 2p"], [16.6, 80.1, 3, "75% F 2p"], [16.6, 87.7, 2, "86% F 2p"], [17.1, 77.3, 4, "68% F 2p"], [17.5, 67.2, 1, "56% F 2p, 22% C 2p"], [17.5, 76.6, 8, "69% F 2p"], [18.3, 57.7, 2, "29% O 2p, 24% C 2p"], [19.9, 57.0, 2, "46% C 2p, 27% F 2p"], [21.0, 75.7, 8, "70% F 2p"], [21.6, 61.2, 2, "44% F 2p, 38% C 2p"], [22.6, 69.4, 2, "45% F 2p, 28% C 2p"], [24.5, 70.9, 2, "35% F 2p, 24% C 2s"], [25.3, 64.8, 2, "31% C 2p, 26% C 2s"], [26.3, 50.5, 1, "45% C 2s, 33% C 2p"], [26.9, 48.8, 1, "49% C 2s, 32% C 2p"], [34.0, 73.1, 4, "54% O 2s, 20% C 2s"], [38.8, 105.3, 8, "81% F 2s"], [40.3, 89.4, 4, "68% F 2s, 21% C 2s", "DFT's"], [285.0, 435.6, 10, "99% C 1s", "DFT's"], [524.6, 793.8, 4, "100% O 1s", "DFT's"], [675.5, 1012.8, 12, "100% F 1s", "DFT's"]], "BEB_cross_section_Å²": {"12 eV": 0.0351, "15 eV": 0.462, "20 eV": 2.46, "30 eV": 7.64, "50 eV": 13.7, "70 eV": 16.2, "100 eV": 17.3, "200 eV": 15.7, "500 eV": 10.3, "1000 eV": 6.55}, "its_peak": {"eV": 110, "Å²": 17.4}, "BEB_rate_coefficient_for_Maxwellian_electrons_m³_per_s": {"kT = 2 eV": 7.9e-17, "kT = 3 eV": 9.9e-16, "kT = 5 eV": 9.7e-15, "kT = 10 eV": 7.4e-14}, "agreement": "Its first level, at 11.52 eV, is 2% above ωB97M-V's vertical ionisation energy. Its peak is 20% above that on Hartree–Fock's levels, and its rate at kT = 3 eV is 81% above theirs."}, "in_ωB97M-V": {"dipole_moment_D": 1.73, "mean_polarisability_Å³": 10.8}, "atoms_in_ωB97X-D3(BJ)_Å": "O 0.000 0.000 0.000; C -0.838 -0.037 0.875; C -2.281 -0.117 0.672; C -3.023 -0.208 -0.587; O -4.238 -0.209 -0.564; C -2.299 -0.316 -1.960; F -1.480 -1.378 -1.975; F -3.195 -0.465 -2.934; F -1.588 0.794 -2.208; C -0.404 0.006 2.368; F 0.910 0.125 2.490; F -0.996 1.045 2.989; F -0.801 -1.122 2.990; H -2.931 -0.098 1.552", "run_times": ["ωB97X-D3(BJ) relaxations of a neutral species, with its vibrations, and its single points in four functionals and with spin–orbit coupling, and its ions at that structure, its Hartree–Fock orbitals and its dipole in small fields, in PySCF (14 atoms): 1,378 s on 16 vCPUs (AMD EPYC).", "ωB97X-D3(BJ) single points of a neutral and its cation, with the neutral's Hartree–Fock orbitals and G0W0 levels, in PySCF (14 atoms): 392 s on 16 vCPUs (Intel Xeon)."]}